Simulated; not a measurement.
{"film": "amorphous In–Sn–Zn oxide (In:Sn:Zn = 3:1:2)", "defect": "an oxygen vacancy", "series": "Oxygen vacancies in amorphous In–Sn–Zn oxide (In:Sn:Zn = 3:1:2), from site to site", "method": "Plane-wave PAW DFT in our DFT code, at the one k-point (¼, ¼, ¼) and at the film's own fixed lattice. r²SCAN found the structures, with the middle of a smooth cutoff at 330 eV in the searches and then at 540 eV. HSE06, DD-PBE0 and HISS are single points at those structures, at 510 eV. DD-PBE0 has 1/ε∞ = 0.251 of exact exchange, by the film's calculated ε∞, and HISS is a double range-separated hybrid. An even number of electrons was relaxed without spin, and then tested for a lower magnetic state in r²SCAN, but in the hybrids only at saddles with a narrow gap. \"HSE06, relaxed\" is no single point, but has each structure converged again in HSE06. At each charge DFT relaxed starting structures about the site, and for a full shell that stayed there a learned potential proposed more. The lowest form at the site was taken, which needn't be the lowest in the cell. Where hops were searched, it then settled, step by step, into any lower minimum that it reaches with its electrons kept, either over less than 0.2 eV or, if that minimum is no hop away, by a way no higher than its lowest hop. Values are for the settled form unless they say otherwise. A vacancy lies at that O site of the perfect film which is left over when all O are matched to those by the least movement, so it can move while trapped electrons stay on some of the same metals. An ionised one often settles at another site, and its main level then includes that move. Annealing, which wasn't done, would let an ionised one find lower sites and the glass close up further about it, and so raise its levels. Where no other start held two electrons, some moved metals or an O by 1 to 3 Å to make room for them, and how fast such a form arises is unknown. A formation energy has the Fermi level at the conduction edge, counts O from ½O₂ and H from ½H₂ at rest, and has Kumagai and Oba's correction for a charge's images. A level (q/q′) is the Fermi level at which those charges tie. Levels are counted from the same method's conduction edge in the perfect cell, with its atoms at rest, so a negative one is in the gap and a positive one in the band. That edge is at Γ, from a 2×2×2 mesh. Electrons that spread over more than a quarter of the atoms are the band's, and give no value. Atoms' shares and charges, lengths and harmonic wavenumbers are r²SCAN's. A free energy adds the ideal gas and three modes for each atom that comes or goes, and no other change in the film's vibrations or edges. To see whether the glass itself had relaxed, each full shell's form was undone, with any missing O put back in the best of up to 25 holes. A form one hop away wasn't, and may include such a gain. It's the end of one of the lowest few hops, and others may end lower. A metal counts as bonded to O and to H within 2.65 and 2.45 Å for In, 2.6 and 2.35 Å for Sn and 2.5 and 2.25 Å for Zn. A bond to O is broken or made if it passes that by 0.15 Å on both sides. Coordinates are in Å from the O, the vacant site, the H or the middle of two H.", "film's_making": "The film is modelled by 6 cubic and periodic cells of 145 atoms, with no surface and no hydrogen of their own. They're fully oxidised (In at +3, Sn at +4, Zn at +2), so no cation dopes them, and they have no carriers. A learned potential cooled each from a melt, at 30 K/ps from 1,900 to 700 K, at no pressure. Its cations began mixed at random, and cells so small can't show whether they would separate. r²SCAN relaxed the cells to zero pressure, though a cube keeps a shear stress, mostly of 1 to 2 GPa, and aged them: it put a vacancy (neutral, and +2) or a proton at each O, or a hydride beside each metal atom, relaxed, undid that and relaxed again, and kept forms that were over 0.04 eV lower with no O–O or metal–metal bond. A wider search can still find lower ones. A sputtered or ALD film isn't made so, and its structure may differ.", "known_errors": "A random sample of defects was repeated, across some tens of amorphous oxides of In or Sn with various other cations. At the same structures, 34 r²SCAN levels differed in VASP by 0.03 eV, and 70 formation energies by 0.05 (root mean squares; 2 and 4% of the gap). From each method's conduction edge, 136 levels lay on average 0.53 eV higher in r²SCAN than in the RPA with G₀W₀'s edge, and 0.38 higher in HSE06 (20 and 14% of G₀W₀'s gap). DD-PBE0's and HISS's differed from the RPA's by 2 and 4% of it (root mean squares), though their gaps are 19 and 23% wider. None of those was a one-electron level, or that of a hydroxyl's own search. The following tests are of the same methods in amorphous In–Ga–Zn oxides, and not in this film. At 34 sites r²SCAN's search was repeated with twice the effort and another seed. Of their 60 forms, 49 kept their energy within 0.05 eV. Seven came out lower, by up to 0.4 eV (about 30% of r²SCAN's gap), and four higher, by up to 0.75. Forms in five compositions were relaxed again in cells eight times as large, in r²SCAN at the lower cutoff and with no new search. Some bare vacancies then gave their electrons to the band, and fell by 0.4 to 1.5 eV (30% of r²SCAN's gap or more), so the small cell can hold forms that a film wouldn't. They were all three neutral ones whose filled level lay within 0.3 eV of the conduction edge, three of 13 from there to 0.7, and seven of nine at +1 within 0.6, but none of 13 deeper forms. With electrons kept at the defect, 39 levels moved by 0.05 eV (root mean square; 4% of that gap), and 81 formation energies by 0.06, but 20 others, in which more than five atoms move over 0.5 Å, by 0.18 (15%). Where the ionised vacancy barely stays at its site, how far it settles depends on the search. ", "lab_check": "Nothing that this method gives for defects in this film has been checked against measurements. Against six measured amorphous oxides with Sn or Mg, HSE06's gaps were on average 31% too narrow, and HISS's and DD-PBE0's 12 and 15% off (root mean squares). What follows is of the same method in oxides of In, Ga and Zn alone. We found no measured thermodynamic level or formation energy of this defect in an amorphous film, so those and their trends with composition are unchecked. In crystalline ZnO, each method makes the vacancy deep, with no stable +1 charge, as is observed. Its filled level's depth there was 32% (1.0 eV) less than its absorption peak's energy in HSE06, which misses our bar of 0.8 eV, and 9 to 11% less in DD-PBE0 and HISS. With no bar set, 53 neutral vacancies' filled levels in amorphous InGaZnO₄ were compared with the mean optical depths of states in two sorts of transistor, which were put down to vacancies only by comparison with DFT. On average HSE06's were 17 and 31% too shallow, DD-PBE0's 36 and 13% too deep, and HISS's within 15%. HSE06's gap of amorphous InGaZnO₄ is 21% under measured ones, and DD-PBE0's and HISS's are 8 to 9% over.", "cell": {"atoms": "In30 Sn10 Zn20 O85", "side_Å": 12.29, "film's_density_g/cm³": 6.55}, "site": "cell 2, site 88 (InSnZn2), an O that was chosen at random, apart from its cell's others", "that_O_in_the_perfect_film": {"its_metals_(and_how_many_O_each_has)": "Sn at 2.02 Å (5 O), In at 2.10 Å (5 O), Zn at 2.23 Å (6 O), Zn at 2.25 Å (5 O)", "Bader_charge_e": -1.26, "electron's_potential_energy_over_the_mean_at_O_eV": 0.19, "atoms_within_3.5_Å_xyz": "O 0.00 0.00 0.00; Sn -0.05 1.99 0.35; In -0.77 -0.48 -1.89; Zn -1.39 -0.28 1.72; Zn 1.04 -1.73 0.99; O -2.05 1.58 0.74; O 0.10 0.67 2.64; O 2.61 -0.98 0.07; O -0.86 -2.29 1.44; O 0.27 2.53 -1.58; O 0.98 -1.49 -2.44; O -3.05 -0.98 0.28; O -1.37 -2.55 -1.51; O -2.16 1.06 -2.23; O 1.86 2.62 1.05"}, "cell's_gap_eV": {"r²SCAN": 1.05, "HSE06": 2.12, "DD-PBE0": 2.82, "HISS": 3.04, "HSE06, relaxed": 2.2}, "calculated_static_permittivity_in_the_correction": 14.7, "charges": [{"charge": "+2", "starting_structures": "28", "film's_change": {"furthest_move": "Zn by 1.56 Å", "move_over_0.5_Å": "1 Zn, 1 Sn and 3 O", "bonds_broken": "1 In–O and 3 Zn–O", "bonds_made": "1 In–O, 2 Sn–O and 2 Zn–O"}, "atoms_within_3.5_Å_xyz": "Zn -1.18 -0.29 1.69; O -1.75 1.40 0.61; In -0.68 -0.33 -2.34; Zn 1.18 -1.98 1.05; O 2.50 -0.91 0.11; O -0.78 -2.20 1.31; O 0.32 0.45 2.68; O 0.97 -1.50 -2.27; O 0.18 2.42 -1.66; Sn -0.45 3.00 0.15; O -1.41 -2.26 -1.63; O -3.11 -1.00 0.19; O -2.20 1.06 -2.32; O 1.61 2.85 0.88", "formation_energy_eV": {"r²SCAN": 1.67, "HSE06": 1.85, "DD-PBE0": 2.49, "HISS": 3.02}, "of_which_the_images'_correction_in_r²SCAN_eV": 0.31}, {"charge": "+1", "starting_structures": "4, of which 3 gave electrons to the conduction band", "trapped_electrons": {"of_the_highest_filled_level": "Sn with 4 O has 27% (and gains 0.51 e)"}, "film's_change": {"furthest_move": "O by 0.48 Å", "bonds_broken": "1 Zn–O", "bonds_made": "1 In–O"}, "trapped_electrons'_Kohn–Sham_level_eV": {"r²SCAN": -0.29, "HSE06": -0.78, "DD-PBE0": -1.43, "HISS": -1.33, "HSE06, relaxed": -0.82}, "formation_energy_eV": {"r²SCAN": 2.85, "HSE06": 2.83, "DD-PBE0": 3.16, "HISS": 3.56, "HSE06, relaxed": 2.87}, "of_which_the_images'_correction_in_r²SCAN_eV": 0.1}, {"charge": "0", "starting_structures": "37, of which 8 gave electrons to the conduction band", "trapped_electrons": {"of_the_highest_filled_level": "Sn with 4 O has 27% (and gains 0.94 e)"}, "film's_change": {"furthest_move": "O by 0.51 Å", "move_over_0.5_Å": "1 O", "bonds_broken": "1 Zn–O", "bonds_made": "1 In–O"}, "atoms_within_3.5_Å_xyz": "Sn 0.00 1.90 0.13; In -0.71 -0.40 -2.18; Zn -1.43 -0.20 1.87; Zn 1.10 -1.92 1.06; O -2.03 1.46 0.77; O 2.49 -0.93 0.09; O -0.85 -2.15 1.39; O 0.19 0.51 2.73; O 0.97 -1.54 -2.36; O -1.39 -2.44 -1.55; O -2.12 1.11 -2.15; O -3.15 -0.99 0.26; O 0.31 2.86 -1.70", "trapped_electrons'_Kohn–Sham_level_eV": {"r²SCAN": -0.28, "HSE06": -0.79, "DD-PBE0": -1.44, "HISS": -1.28, "HSE06, relaxed": -0.88}, "formation_energy_eV": {"r²SCAN": 2.92, "HSE06": 2.71, "DD-PBE0": 2.73, "HISS": 3.11, "HSE06, relaxed": 2.7}}], "level_(+2/0)_from_the_conduction_edge_eV": {"r²SCAN": 0.63, "HSE06": 0.43, "DD-PBE0": 0.12, "HISS": 0.04}, "stable_charge_at_the_conduction_edge,_before_any_hop": {"r²SCAN": "+2", "HSE06": "+2", "DD-PBE0": "+2", "HISS": "+2"}, "those_methods_agree_on_it": true, "levels_with_every_charge_at_the_chosen_site_eV": {"(+2/+1)": {"r²SCAN": 1.18, "HSE06": 0.98, "DD-PBE0": 0.67, "HISS": 0.54}, "(+1/0)": {"r²SCAN": 0.07, "HSE06": -0.12, "DD-PBE0": -0.43, "HISS": -0.45, "HSE06, relaxed": -0.17}}, "correlation_energy_U_there,_the_second_electron's_level_less_the_first's_eV": {"r²SCAN": -1.11, "HSE06": -1.1, "DD-PBE0": -1.1, "HISS": -0.99}, "notes": ["At charge +2, relaxing in HSE06 led to another structure, with a move of 0.8 Å, so that has no value.", "At charge +2, the film doesn't go back once the defect is undone, but in r²SCAN stays 0.10 eV over where it began.", "At charge +1, in r²SCAN, the highest filled level lies over the conduction edge or within 0.6 eV of it, so in a larger cell the band may take its electrons.", "At charge 0, in r²SCAN, the highest filled level lies over the conduction edge or within 0.3 eV of it, so in a larger cell the band may take its electrons."], "note_on_the_runs": "A run of rough relaxations has up to four, with the time of all and the steps of the longest.", "run_times": ["rough r²SCAN relaxations of a search, in our DFT code, 37 runs (144 to 145 atoms): 48 to 1,623 s each on 4 vCPUs (AMD EPYC, Intel Xeon).", "relaxations with a learned potential, and not DFT, 2 runs (144 atoms): 6 s each on one shared H100.", "r²SCAN relaxation and single point, in our DFT code, 6 runs (144 to 145 atoms): 127 to 548 s each on 8 vCPUs (AMD EPYC, Intel Xeon).", "single points in HSE06, DD-PBE0, HISS, with the search for lower states, in our DFT code, 4 runs (144 to 145 atoms): 38 to 125 s each on one H100.", "HSE06 relaxation and single point, in our DFT code, 4 runs (144 to 145 atoms): 21 to 52 s each on one H100.", "the molecule O₂ in each method, in our DFT code (2 atoms): 559 s on 8 vCPUs (Intel Xeon).", "r²SCAN force constants by finite differences, in our DFT code (145 atoms): 260 s on 8 vCPUs (AMD EPYC).", "single points in r²SCAN, HSE06, DD-PBE0, HISS, with the search for lower states, in our DFT code (145 atoms): 120 s on one H100.", "single points in HSE06, with the search for lower states, in our DFT code (145 atoms): 35 s on one H100."]}